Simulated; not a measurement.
{"formula": "BaYAuSe3", "space_group": "C2/m", "property": "relaxed structure and formation energy", "method": {"name": "r²SCAN+rVV10", "program": "dft"}, "notes": ["A learned potential took the relaxation's first steps, and DFT finished it. No distortion of lower symmetry was looked for, except any that an order of spins or orbitals brings, so the crystal may be unstable against one.", "The values with spin–orbit coupling rest on a further run, with no atom moved. All the others leave it out.", "The hull is built from a list of measured and predicted phases of these elements, in the same method. Most of those were relaxed by a learned potential and then loosely by DFT, which in a few left the potential's cell as it was.", "In our tests the cohesive energies of 22 transition metals missed by 0.4 eV per atom on average, and a compound carries its elements' errors in proportion.", "A label such as Se1 counts that element's sites, in the structure's order.", "The formation energy is relative to bcc Ba, hcp Y (ferromagnetic in r²SCAN+rVV10, unlike the real metal; the moments lower that metal by about 40 meV per Y atom), fcc Au and trigonal Se.", "Its two gaps alone don't show whether spin–orbit coupling has inverted the bands."], "caution": "Some of these results are doubtful; see the notes after them.", "structure": {"cell": {"a": 18.395, "b": 4.17, "c": 8.622, "beta": 100.65}, "sites": [["Ba", "4i", 0.1305, 0, 0.5799], ["Y", "4i", 0.1634, 0, 0.0889], ["Au", "4i", 0.4572, 0, 0.7863], ["Se", "2a", 0, 0, 0], ["Se", "2d", 0, 0.5, 0.5], ["Se", "4i", 0.3161, 0, 0.6767], ["Se", "4i", 0.3242, 0, 0.1294]], "relaxed_in": "r²SCAN+rVV10", "before_relaxation": {"source": "a calculated one from the Open Quantum Materials Database", "space_group": "C2/m", "cell": {"a": 18.528, "b": 4.195, "c": 8.698, "beta": 100.6}, "sites": [["Ba", "4i", 0.1306, 0, 0.5805], ["Y", "4i", 0.1637, 0, 0.089], ["Au", "4i", 0.4579, 0, 0.7872], ["Se", "2a", 0, 0, 0], ["Se", "2d", 0, 0.5, 0.5], ["Se", "4i", 0.316, 0, 0.6773], ["Se", "4i", 0.3237, 0, 0.1288]]}}, "values": {"formation_energy_eV_per_atom": -1.681, "energy_above_hull_meV_per_atom": 88, "cohesive_energy_eV_per_atom": 4.76, "band_gap_eV": 0.13, "gap_is_direct": true, "least_direct_gap_eV": 0.13, "density_g_per_cm3": 6.75, "volume_Å3_per_atom": 27.09, "magnetic_order": "none", "formation_energy_with_spin_orbit_eV_per_atom": -1.672, "band_gap_with_spin_orbit_eV": 0.06, "least_direct_gap_with_spin_orbit_eV": 0.06, "dimensions_of_bonding": 3, "is_polar": false, "nearest_neighbours_Å": {"Au–Se": 2.59, "Y–Se": 2.85, "Ba–Se": 3.16}, "neighbours": {"Ba": "7 Se at 3.16 to 3.36 Å", "Y": "6 Se at 2.85 to 2.96 Å and 2 Au at 3.36 Å [YSe₆ octahedron, angles 83 to 100°]", "Au": "4 Se (1 at 2.59, 1 at 2.73 and 2 at 2.80 Å) and 2 Y at 3.36 Å [AuSe₄, with angles of 96, 112 and 120°]", "Se1": "4 Au at 2.80 Å and 2 Y at 2.96 Å", "Se2": "2 Au at 2.73 Å (180° apart) and 4 Ba at 3.16 Å", "Se3": "1 Au at 2.59 Å, 2 Y at 2.88 Å and 3 Ba (2 at 3.32 and 1 at 3.36 Å)", "Se4": "3 Y (2 at 2.85 and 1 at 2.91 Å) and 2 Ba at 3.25 Å"}, "shortest_distances_of_other_pairs_Å": {"Au–Au": 3.73, "Ba–Au": 3.88}, "lowest_mixture_of_other_formulas": [{"formula": "BaY2Se4", "space_group": "Pnma", "share_of_atoms": 0.583, "formation_energy_eV_per_atom": -2.323, "structure_is_from": "the Materials Project"}, {"formula": "AuSe", "space_group": "C2/m", "share_of_atoms": 0.167, "formation_energy_eV_per_atom": -0.088, "structure_is_from": "the Materials Project"}, {"formula": "BaSe", "space_group": "Fm-3m", "share_of_atoms": 0.167, "formation_energy_eV_per_atom": -2.395, "structure_is_from": "the Materials Project"}, {"formula": "Au", "share_of_atoms": 0.083}], "energy_above_that_mixture_meV_per_atom": 88}, "notes_on_the_results": {"notes": ["With a gap as narrow as this crystal's, r²SCAN+rVV10 can put the wrong valley lowest, as it does in Ge.", "Through its 7 Se, Ba shares faces with 2 Ba, edges with 3 Ba, 4 Y and 2 Au, and corners with 2 Ba, 4 Y and 3 Au. Through its 6 Se, Y shares edges with 4 Ba, 4 Y and 2 Au, and corners with 4 Ba, 1 Y (Y–Se–Y 180°) and 2 Au. Through its 4 Se, Au shares edges with 2 Ba, 2 Y and 1 Au, and corners with 3 Ba, 2 Y and 5 Au (Au–Se–Au 96 to 180°).", "Another structure of this formula, one built by analogy with a form of BaGdAuSe₃, in space group Cmcm, lies 72 meV per atom below the crystal. That structure has a formation energy of −1.753 eV per atom and 26.4 Å³ per atom, and is listed with 12 atoms in its primitive cell. On its own mesh of k-points, that structure's gap is 1.5 eV in r²SCAN+rVV10.", "No moments survive from a start with parallel spins.", "The band gap is direct, at Γ.", "In r²SCAN+rVV10, a gap as narrow as this crystal's is often half the real one, or less."], "on_the_method": {"known_error": "On compounds with a large volume per atom in our tests, it missed measured formation enthalpies by 0.06 eV per atom and volumes by 1.7% on average. Its competing phases and elements may have used any of our builds. Put on one zero, their energies agreed within 0.13 meV per atom in nine of ten, but about one magnetic run in fifty ended in another state."}}, "run_times": {"relaxation_and_ground_state": ["The learned potential PET-MAD, first guess at the structure, which DFT may not use (12 atoms): 16 s on 4 vCPUs (AMD EPYC).", "r²SCAN+rVV10 single point, 4 runs (12 atoms, 36 k-points): from 12 s (light settings) to 30 s (spin-polarised) on 4 vCPUs (Intel Xeon), summing to 77 s.", "r²SCAN+rVV10 single point, 2 runs (12 atoms): 12 s (160 k-points) and 13 s (144 k-points) on 16 vCPUs (Intel Xeon).", "r²SCAN+rVV10 relaxation (12 atoms, 80 k-points, 6 steps): 26 s on 16 vCPUs (Intel Xeon).", "r²SCAN+rVV10 single point with band energies (12 atoms, 80 k-points, bands at 136 k-points): 12 s on 16 vCPUs (AMD EPYC).", "r²SCAN+rVV10 single point with band energies (12 atoms, 80 k-points, bands at 5 k-points): 28 s on 4 vCPUs (Intel Xeon).", "r²SCAN+rVV10+SOC single point with band energies, 2 runs (12 atoms, 36 k-points): 22 s (with a search for the band edges over many further k-points) and 25 s (bands at 8 k-points) on 16 vCPUs (Intel Xeon).", "Together these used 37 vCPU-minutes."]}}